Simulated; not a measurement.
{"formula": "Ga7AlP8", "space_group": "F-43m", "property": "surface energy and band edges", "of": {"face": "(1 1 0)", "terminations": ["Ga4P4, with Ga3AlP4 at 1.93 Å beneath it as cut", "Ga3AlP4, with Ga4P4 at 1.93 Å beneath it as cut"]}, "method": {"name": "r²SCAN on a slab, with HSE06 for the band edges that are marked so", "program": "dft", "known_error": "In our tests on ten faces, ionisation energies were on average 0.4 eV off in HSE06 and 0.8 in r²SCAN, and up to 1.1 and 1.7 too low (MgO), and seven faces' affinities 0.3 and 0.4 eV off on average, and up to 0.9 and 1.2; the surface energy is untested."}, "notes": ["The band edges are the crystal's own, and leave out the face's states in the gap, which either side may hold.", "The cut breaks 8.3 Ga–P (2.36 Å) and 1.2 Al–P (2.36 Å) bonds per nm², for the two new faces together.", "The slab's two sides differ, so its energy and stress are their means, and any pair of numbers is in the order of the terminations.", "The slab is bare and stoichiometric. A learned potential (PET-OMat) chose its cut and starting positions, from which r²SCAN relaxed it, with its middle held. A reconstruction may have been missed.", "The remaining notes are on the crystal's structure and ground state.", "The gap in r²SCAN is typically 20 to 30% too narrow, by our tests."], "structure": {"cell": {"a": 10.912}, "sites": [["Ga", "4a", 0, 0, 0], ["Ga", "24g", 0.0001, 0.25, 0.25], ["Al", "4b", 0.5, 0.5, 0.5], ["P", "16e", 0.375, 0.375, 0.375], ["P", "16e", 0.875, 0.875, 0.875]], "relaxed_in": "r²SCAN", "starting_structure": "an ordered model of a disordered alloy, made by putting other elements into a structure from the Materials Project or the Crystallography Open Database and relaxing it with the learned potential PET-OMat", "slab": {"atoms": 80, "thickness_A": 19.3, "surface_cell": {"a": 7.72, "b": 10.91, "gamma": 90.0}}}, "values": {"mean_surface_energy_J_per_m2": 0.93, "ionisation_energy_eV": [5.59, 5.56], "electron_affinity_eV": [3.74, 3.7], "ionisation_energy_hse06_eV": [5.83, 5.8], "electron_affinity_hse06_eV": [3.56, 3.53], "empty_surface_states_below_conduction_bottom_eV": 0.48, "mean_tensile_surface_stress_averaged_over_directions_N_per_m": 0.6, "outer_atoms_move_out_from_slab_middle_A": [{"P": 0.19, "Ga": -0.42}, {"P": 0.19, "Ga": -0.41, "Al": -0.41}]}, "ground_state": {"method": "r²SCAN", "program": "dft", "energy_above_hull_meV_per_atom": 2, "magnetic_order": "none"}, "run_times": {"this_property": ["The learned potential PET-OMat, first guess at the structure, which DFT may not use (16 atoms): 8 s on 4 vCPUs (AMD EPYC).", "The learned potential PET-OMat, screening and relaxations of candidate slabs, 4 runs (at most 128 atoms): from 77 s (1 face) to 2.6 min (7 faces) on 16 vCPUs, summing to 7.0 min.", "r²SCAN single point, 14 runs: from 9 s (48 atoms, 9 k-points, cell with vacuum) to 4.6 min (96 atoms, 49 k-points, cell with vacuum) on 16 vCPUs (AMD EPYC), summing to 22 min.", "r²SCAN single point, 10 runs: from 15 s (16 atoms, 36 k-points) to 1.8 min (16 atoms, 539 k-points) on 4 vCPUs (AMD EPYC), summing to 5.5 min.", "r²SCAN single point (192 atoms, 20 k-points, cell with vacuum): 5.5 min on 32 vCPUs (AMD EPYC).", "r²SCAN relaxation in a fixed cell, 4 runs (cell with vacuum): from 11 s (32 atoms, 9 k-points, 5 steps) to 46 s (80 atoms, 6 k-points, 4 steps) on 16 vCPUs (AMD EPYC), summing to 96 s.", "r²SCAN single point with band energies, 2 runs (cell with vacuum): 28 s (48 atoms, 9 k-points, bands at 11 k-points) and 87 s (80 atoms, 6 k-points, bands at 14 k-points) on 16 vCPUs (AMD EPYC).", "r²SCAN single point with band energies (16 atoms, 3×3×3 k-mesh, bands at 1 k-point): 7 s on 4 vCPUs (AMD EPYC).", "HSE06 single point with band energies (16 atoms, 3×3×3 k-mesh, bands at 2 k-points): 21 s on 16 vCPUs (AMD EPYC).", "HSE06 single point, 2 runs (4 k-points, cell with vacuum): 3.3 min (32 atoms) and 8.5 min (48 atoms) on 16 vCPUs (AMD EPYC).", "Together these used 15 vCPU-hours.", "These runs were for 6 cuts of its faces together."]}}